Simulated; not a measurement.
{"reaction": "Zr(OMe)4(C2H4) → Zr(OMe)4 + C2H4", "what": "Loss of C2H4 from (ethylene)tetramethoxozirconium as a neutral molecule, in the gas", "ligands": {"OMe": "methoxo", "C2H4": "ethylene"}, "about": "Each species is calculated as one uncharged molecule in vacuum, in its lowest form found, whatever its form in a real solid, liquid or vapour. Molecules are chosen to fill series, and some have never been made.", "series": ["Loss of C2H4 from M(OMe)4(C2H4) as a neutral molecule, in the gas", "Loss of L from Zr(OMe)4L as a neutral molecule, in the gas", "Loss of C2H4 from Zr(C2H4)Z4 as a neutral molecule, in the gas"], "method": {"program": "The DFT code, in Gaussian basis sets, with all electrons and scalar relativity (X2C).", "structures": "Shapes, conformers and spins were searched with the learned potential OrbMol-v2. The lowest few of each spin were then relaxed in PBE0-D3(BJ), which also gave the harmonic vibrations. That used x2c-TZVPPall on C and H, and the energies' basis on other atoms.", "energies": "Single points on those structures, each with a search for lower electronic states, in x2c-TZVPPall (quadruple zeta from K on) with added diffuse functions, and with no counterpoise correction. Open shells are unrestricted, and so is a singlet where that lowers it. Each species has the spin that is lowest in ωB97M-V, which is the main method. ωB97M(2) is a double hybrid.", "CCSD(T)": "On restricted Hartree–Fock orbitals, in x2c-TZVPPall, plus MP2's change on going to x2c-QZVPPall with added diffuse functions. Hf to Hg instead have cc-pwCVTZ-PP and cc-pwCVQZ-PP, with core potentials. The valence is correlated, with any shells just under it, and the rest is frozen. It isn't extrapolated to a complete basis.", "thermal_terms": "An ideal gas at 1 bar, of rigid rotors with PBE0-D3(BJ)'s unscaled harmonic vibrations. The entropy of modes under about 100 cm⁻¹ is damped by Grimme's formula. Only one conformer counts, so entropies and free energies of floppy molecules are rough. All the methods share these terms, and the spin–orbit shift.", "charges_and_bond_orders": "Intrinsic charges and spin populations come from the DFT code's own form of intrinsic atomic orbitals, and bond orders are Wiberg–Mayer indices in similar orbitals.", "spin_orbit_coupling": "Its shift is that of self-consistent two-component PBE0, in a triple-zeta basis with spin–orbit core potentials on heavy atoms. A light degenerate radical has its first-order lowering instead, and a free F, Cl or Br atom has its hydride's shift plus that lowering (an atom's from the DFT code's built-in PBE atom)."}, "check_against_measurements": "This reaction counts as unchecked, as the check had too few cases like it. On 25 measured binding enthalpies of neutral ligands (mostly CO on transition metals, and amines and ethers on group 13), ωB97M-V is off by a mean of 13 kJ/mol (12%), and misses the marks that were set beforehand.", "check_of_the_search": "Of 139 random reactions that were searched again, with 2.5 times the effort and other random starts, 0 of 263 species and 2 of 32 saddles came out over 4 kJ/mol lower. The largest fall in a barrier was 41 kJ/mol (13%). The reaction enthalpies moved by a mean of 0.1 kJ/mol (0.04%). That leaves out 1 whose repeat hadn't ended.", "products_less_reactants": {"enthalpy_at_298_K_kJ_per_mol": {"ωB97M-V": 11.9, "PBE0-D3(BJ)": 11.6, "r²SCAN-D4": 11.8, "ωB97M(2)": 9.7, "CCSD(T)": 11.3}, "agreement": "The 5 values agree on its sign. They span 2 kJ/mol, or 19% of ωB97M-V's.", "its_parts_kJ_per_mol": {"ωB97M-V electronic energy": 16.6, "spin–orbit shift": 0.0, "PBE0-D3(BJ) zero-point energy": -2.5, "heating to 298 K": -2.3}, "PBE0-D3(BJ)_entropy_at_298_K_J_per_mol_K": 106, "ωB97M-V_Gibbs_energy_at_1_bar_kJ_per_mol": {"298 K": -20, "500 K": -44, "700 K": -69}, "D3(BJ)_dispersion's_part_of_PBE0's_value_kJ_per_mol": 15.8}, "the_broken_bond_in_PBE0-D3(BJ)": {"ligand": "C2H4", "binds": "not bonded to the centre", "distances_Å": {"Zr–C": [3.539, 3.547]}, "sum_of_those_bonds'_orders": 0.05, "ligand's_intrinsic_charge_e": 0.02, "ligand's_Bader_charge_e": 0.01, "electronic_energy_to_part_the_unrelaxed_fragments_kJ_per_mol": 19, "their_relaxation_afterwards_kJ_per_mol": {"the rest": -3, "the ligand": 0}}, "ceilings_on_the_rate": {"method": "A rough ceiling, as no path was searched: the equilibrium constant, times the rate at which the two products would rejoin if every collision of hard spheres 5 Å across did so, and at most kT/h. A barrier to rejoining, a change of spin or the need to line up makes the real rate lower, perhaps by powers of ten. It's the forward rate alone, in the high-pressure limit, so a small molecule at a reactor's pressure can be far slower, and a surface far faster. The rates aren't checked against measurements, and an error of 10 kJ/mol changes one 8-fold at 300 °C. The methods share their entropies, whose error can be tenfold too, and isn't in the spread.", "200 °C": "In every method it's at the cap that kT/h sets, 10^13.0 per s, so the energies don't limit it.", "300 °C": "In every method it's at the cap that kT/h sets, 10^13.1 per s, so the energies don't limit it.", "400 °C": "In every method it's at the cap that kT/h sets, 10^13.1 per s, so the energies don't limit it."}, "species": [{"species": "Zr(OMe)4(C2H4)", "name": "(ethylene)tetramethoxozirconium", "formula": "C6H16O4Zr", "spin": "singlet", "starts_relaxed": {"by the learned potential": 56, "by DFT, until clearly higher": 4}, "in_PBE0-D3(BJ)": {"bonds_to_the_centre": [{"ligand": "OMe", "count": 3, "distances_Å": {"Zr–O": 1.922}, "bond_order": 0.97, "relaxed_force_constant_N_per_m": 378, "ligand's_intrinsic_charge_e": -0.39}, {"ligand": "OMe", "count": 1, "distances_Å": {"Zr–O": 1.932}, "bond_order": 0.93, "relaxed_force_constant_N_per_m": 358, "ligand's_intrinsic_charge_e": -0.42}, {"ligand": "C2H4", "count": 1, "binds": "not bonded to the centre", "distances_Å": {"Zr–C": [3.539, 3.547]}, "sum_of_those_bonds'_orders": 0.05, "ligand's_intrinsic_charge_e": 0.02}], "angles_degrees": {"O–Zr–O": [107, 112]}, "centre's_charge_e": {"intrinsic": 1.61, "Bader": 2.65}, "dipole_moment_D": 0.52, "highest_filled_level_eV": -7.44, "orbital_gap_eV": 7.2, "zero_point_energy_kJ_per_mol": 569.9, "entropy_at_298_K_J_per_mol_K": 637, "strongest_harmonic_infrared_bands_[cm⁻¹,km/mol]": [[517, 438], [1216, 2030], [2995, 500], [3055, 134], [3063, 214]], "atoms_Å": "Zr 0.000 0.000 0.000; C 3.170 -0.874 -0.334; O 1.843 -0.508 -0.196; H 3.279 -1.964 -0.303; H 3.576 -0.519 -1.288; H 3.779 -0.449 0.472; C -0.903 1.729 -2.677; O -0.481 0.999 -1.582; H -0.761 1.164 -3.605; H -1.968 1.980 -2.597; H -0.343 2.667 -2.764; C -0.294 1.853 2.726; O -0.116 1.077 1.595; H 0.667 2.074 3.203; H -0.773 2.806 2.475; H -0.925 1.339 3.459; C -1.818 -2.753 0.271; O -1.020 -1.629 0.158; H -2.637 -2.729 -0.457; H -2.258 -2.822 1.273; H -1.236 -3.664 0.094; C -3.508 0.450 -0.116; C -3.141 1.579 0.469; H -3.980 -0.351 0.440; H -3.343 0.278 -1.173; H -2.660 2.377 -0.085; H -3.298 1.748 1.528"}}, {"species": "Zr(OMe)4", "name": "tetramethoxozirconium", "formula": "C4H12O4Zr", "spin": "singlet", "starts_relaxed": {"by the learned potential": 32, "by DFT, until clearly higher": 1}, "in_PBE0-D3(BJ)": {"bonds_to_the_centre": [{"ligand": "OMe", "count": 4, "distances_Å": {"Zr–O": 1.925}, "bond_order": 0.95, "relaxed_force_constant_N_per_m": 377, "ligand's_intrinsic_charge_e": -0.4}], "angles_degrees": {"O–Zr–O": [109, 110]}, "centre's_charge_e": {"intrinsic": 1.61, "Bader": 2.65}, "dipole_moment_D": 0.03, "highest_filled_level_eV": -7.53, "orbital_gap_eV": 7.26, "zero_point_energy_kJ_per_mol": 433.3, "entropy_at_298_K_J_per_mol_K": 524, "strongest_harmonic_infrared_bands_[cm⁻¹,km/mol]": [[217, 103], [521, 440], [1214, 2109], [3001, 506], [3067, 322]], "atoms_Å": "Zr 0.000 0.000 0.000; C -1.742 -0.353 2.793; O -1.010 -0.211 1.626; H -2.672 -0.900 2.606; H -1.169 -0.903 3.548; H -2.002 0.626 3.211; C -1.536 -1.560 -2.483; O -0.898 -0.911 -1.440; H -0.898 -2.345 -2.902; H -2.468 -2.024 -2.142; H -1.782 -0.857 -3.287; C 3.031 -1.268 0.408; O 1.761 -0.743 0.234; H 3.212 -2.089 -0.294; H 3.156 -1.656 1.424; H 3.796 -0.502 0.240; C 0.242 3.221 -0.722; O 0.145 1.873 -0.421; H 1.284 3.504 -0.905; H -0.339 3.462 -1.619; H -0.137 3.833 0.103"}}, {"species": "C2H4", "name": "ethylene", "formula": "C2H4", "smiles": "C=C", "spin": "singlet"}], "notes_on_the_results": {"remarks": ["In the lowest form found, C2H4 is only loosely held, over 1.3 times the sum of the covalent radii from the centre."]}, "run_times": ["search over shapes, conformers and spins, with the learned potential OrbMol-v2, 3 runs (6 to 27 atoms): 14 to 455 s each on 4 vCPUs (AMD EPYC).", "PBE0-D3(BJ) relaxations and vibrations, in the DFT code (27 atoms): 701 s on 16 vCPUs (AMD EPYC).", "single points in four functionals, with PBE0's charges and bond orders, in the DFT code (27 atoms): 165 s on 16 vCPUs (AMD EPYC).", "PBE0-D3(BJ) relaxations and vibrations, in the DFT code (21 atoms): 233 s on 8 vCPUs (AMD EPYC).", "single points in four functionals, with PBE0's charges and bond orders, in the DFT code (21 atoms): 159 s on 8 vCPUs (AMD EPYC).", "PBE0-D3(BJ) relaxations and vibrations, in the DFT code (6 atoms): 10 s on 4 vCPUs (AMD EPYC).", "single points in four functionals, with PBE0's charges and bond orders, in the DFT code (6 atoms): 17 s on 4 vCPUs (AMD EPYC).", "PBE0 single points without and with spin–orbit coupling, in the DFT code, 2 runs (21 to 27 atoms): 18 to 36 s each on 8 vCPUs (AMD EPYC).", "CCSD(T) in a triple-zeta basis, and MP2 in a quadruple-zeta one, in the DFT code (27 atoms): 47 s on one H200.", "CCSD(T) in a triple-zeta basis, and MP2 in a quadruple-zeta one, in the DFT code (21 atoms): 537 s on 32 vCPUs (AMD EPYC).", "PBE0 single points without and with spin–orbit coupling, in the DFT code (6 atoms): 3 s on 4 vCPUs (AMD EPYC).", "CCSD(T) in a triple-zeta basis, and MP2 in a quadruple-zeta one, in the DFT code (6 atoms): 5 s on 4 vCPUs (AMD EPYC).", "PBE0-D3(BJ) single points of the two unrelaxed fragments, in the DFT code (21 atoms): 18 s on 8 vCPUs (AMD EPYC)."]}